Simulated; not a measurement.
{"formula": "Ti2Cu2Au", "space_group": "P4/mbm", "property": "orbital make-up of the electronic states", "method": {"name": "r²SCAN, with Löwdin's projections of the states", "program": "our DFT code", "known_error": "In our tests on 61 crystals, our DFT code and VASP agreed within 0.05 eV on a centre and 1 point on a share nine times in ten, but another choice of orbitals often changes a share by 10 to 60% of itself, and typically moves a centre by 0.1 eV, or by 0.3 for an early metal's d and 0.7 for a metal's p."}, "notes": ["Our DFT code projects the states on free atoms' orbitals, made orthogonal by Löwdin's method, and our own script averages over energy, so counts and shares are approximate.", "A shell's centre is the mean energy of the middle 80% of its filled states, over all its element's atoms, and its marks are the means around their 10% and 90% points. Its count includes its share of the bonds, so a formally empty shell has one too.", "Energies are from the Fermi level, and states are counted down to −12 eV, or −17 for Ti 3d. A shell may have gaps between its marks, so its centre is a mean and needn't be a level. Weight in a distant band can pull a mark far out, and the centre too.", "Densities of states are of both spins, and are converged to about 5%, except beside narrow peaks and in dips. Those at the Fermi level are averaged over about 0.1 eV, so beside a steep edge they take in its tail.", "The rest of the states lies in shells that aren't named, such as most elements' outer s, or in no orbital, as between the atoms. Most metals' empty p shells aren't projected on, so their neighbours' counts and shares take in part of that weight.", "These states are calculated without spin–orbit coupling, which would split Au 5d."], "structure": {"cell": {"a": 6.695, "c": 3.288}, "sites": [["Ti", "4g", 0.1692, 0.6692, 0], ["Cu", "4h", 0.3728, 0.8728, 0.5], ["Au", "2b", 0, 0, 0.5]], "relaxed_in": "r²SCAN", "starting_structure": "a calculated one from the Alexandria database"}, "values": {"filled_shells": {"Ti 3d": {"electrons_per_atom": 3.0, "centre_eV": -1.88, "lower_mark_eV": -5.2, "upper_mark_eV": -0.2}, "Cu 3d": {"electrons_per_atom": 9.6, "centre_eV": -3.77, "lower_mark_eV": -4.9, "upper_mark_eV": -2.9}, "Au 5d": {"electrons_per_atom": 9.6, "centre_eV": -5.17, "lower_mark_eV": -6.1, "upper_mark_eV": -3.2}}, "states_at_the_fermi_level_per_eV_per_atom": 0.96, "mean_states_per_eV_per_atom_in_ranges_from_the_fermi_level": {"−1.5 to 0 eV": 0.7, "−0.3 to 0 eV": 0.8, "0 to 0.3 eV": 1.2, "0 to 1.5 eV": 1.03}, "shares_at_the_fermi_level_percent": {"Ti 3d": 74, "Cu 3d": 8, "Au 5d": 4, "the rest": 14}, "states_at_the_fermi_level_per_eV_per_atom_of_its_element": {"Ti 3d": 1.79, "Cu 3d": 0.19, "Au 5d": 0.17}}, "ground_state": {"method": "r²SCAN", "program": "our DFT code", "energy_above_hull_meV_per_atom": 81, "magnetic_order": "none"}, "notes_on_the_results": {"notes": ["Within 1.5 eV of the Fermi level the density of states, per eV and atom and averaged over about 0.1 eV, is highest (1.50) at the upper end of that range. Within 1.5 eV of the Fermi level it is lowest (0.42) at the lower end of that range."]}, "run_times": {"this_property": ["Our DFT code, r²SCAN single point with density of states (10 atoms, 396 k-points, 2,000-point k-mesh for the density of states): 25 s on 16 vCPUs (Intel Xeon)."]}}